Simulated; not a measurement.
{"material": "amorphous SiO₂/largely crystalline HfO₂ with an oxide layer of 75% Th and 25% Ge", "family": "dipole layers between amorphous silica and largely crystalline hafnia", "design": {"dopant": "Ge", "codopant": "Th", "share": 75}, "added_cations_1e14_per_cm2": {"Ge": 1.81, "Th": 5.44}, "method": "Learned potentials made this structure. NEP89 quenched the two films, and PET-MAD relaxed them, and then, with every mass set to 25 u, melted the middle of the stack at 5000 K, held it at 3200 K for 4.5 ps, cooled it to 1400 K in 9 ps and then to 100 K, and relaxed it. r²SCAN at 500 eV (PAW, Γ point, dipole correction) then relaxed it for up to 12 steps, towards 0.12 eV/Å. Atoms tagged 0 stayed where the potentials put them, and those tagged 2 moved as one body. The undoped stacks' and crystalline oxides' values were calculated beforehand in the DFT code, with the same PAW files. A threshold shift is the vacuum step of a blank, which is the same stack with a layer of HfO₂, less this stack's.", "check_against_measurements": "This method missed its check: for six elements, differences between mean shifts were 0.32 V off, where 0.25 was allowed and predicting no change gives 0.44. That supports a large change's direction, and not its size. The other quantities are unchecked. No measured shift was compared for Ge. No measured shift was compared for Th.", "limits": "There is no silicon channel, gate metal or fixed charge, and the layer was put at the interface by hand. The potentials have no explicit long-range electrostatics. PET-MAD's energies favour large dipoles more than r²SCAN's do, so it probably exaggerates differences between layers. The slab's free faces can set its gap. The melt's height is fixed by an assumed volume for each oxide, which the added thickness mostly repeats.", "note": "This is one small glass. Its step scatters from glass to glass by 0.6 to 1.2 V, depending on the layer, so only the mean of many is a prediction. A state's shares are as the DFT code divides it among the atoms, and another division would give other shares.", "zero_of_the_shifts": "The blank only adds HfO₂ to HfO₂, which should shift nothing, yet its vacuum step lies 0.26 ± 0.05 V from that of the stack with no layer, for an unknown cause. So the zero of these shifts is unsure by about that much, and those from the blank were mostly more negative than the measured ones.", "threshold_shift_of_all_cells_V": {"mean": -0.305, "standard_error": 0.062, "cells": 126, "mean_from_the_stack_with_no_layer": -0.036}, "r2SCAN": {"vacuum_step_hafnia_less_silica_eV": -1.26, "slab_gap_eV": 3.889, "highest_filled_state_shares": {"O": 0.92, "Si": 0.01, "Hf": 0.04, "Th": 0.03, "Ge": 0.0}, "lowest_empty_state_shares": {"O": 0.39, "Si": 0.0, "Hf": 0.61, "Th": 0.0, "Ge": 0.0}, "threshold_shift_V": -0.366, "largest_force_left_eV_per_angstrom": 0.307, "dopants": {"Ge": {"effective_coordination_number": 3.97, "oxygen_bond_angstrom": 1.75, "share_of_its_oxygens_on_Si": 0.5, "share_of_its_oxygens_on_Hf": 0.12}, "Th": {"effective_coordination_number": 5.38, "oxygen_bond_angstrom": 2.309, "share_of_its_oxygens_on_Si": 0.27, "share_of_its_oxygens_on_Hf": 0.58}}, "Si_O_Si_bridges": 42, "oxygens_on_one_Si": 12, "O_O_bonds": 0}, "structure_from_the_learned_potentials": {"cell_angstrom": [10.5, 10.5, 30.0], "elements": "O Si O O O O O O O O O O O Si Si Si O O Si Si O O O O Si Si O Si Si O Si O Si O O O O Si O Si Si O O O Si O O O O O Si O O O O O O O Si O Si O Si O O Si Si Si Si O O O O Hf O O O Hf O O O Hf O O Hf O O Hf Hf O O Hf O O O O Hf O O O O Hf Hf O Hf O Hf Hf O Hf O O O Hf O O Hf O O Hf O O O Hf Hf O Hf O O O O Hf Hf O O Hf O O O O O Hf O O O Th O Ge Th O O Th O O O O Th O O O O Th Ge O O O Th O", "tags": "100110001110111100110010000011100110110001111101011010011110000111001100121121222111221122211111122121222221211212221121221121112212211221112221111111111111111111111111", "positions_angstrom": [[10.03, 9.798, 15.31], [8.002, 7.991, 6.195], [7.133, 3.147, 7.566], [7.796, 6.782, 9.745], [2.63, 7.985, 9.723], [8.863, 3.274, 5.658], [6.727, 7.056, 5.808], [1.797, 2.548, 8.645], [9.497, 7.476, 13.743], [7.061, 2.169, 9.971], [6.238, 9.73, 14.354], [3.029, 1.208, 6.731], [1.019, 9.339, 11.522], [5.955, 9.642, 15.969], [10.215, 3.711, 11.835], [3.38, 6.341, 12.659], [7.755, 9.486, 5.534], [6.931, 1.698, 5.309], [6.229, 5.108, 12.169], [2.557, 9.393, 12.104], [6.109, 5.636, 7.941], [7.339, 0.576, 7.67], [0.134, 3.637, 10.263], [2.779, 5.827, 8.547], [5.842, 5.8, 6.354], [6.678, 1.872, 8.437], [9.803, 2.257, 8.114], [6.895, 0.259, 6.111], [2.996, 9.504, 9.381], [4.908, 5.772, 12.855], [8.952, 5.977, 13.354], [10.271, 7.116, 8.326], [10.006, 3.238, 6.796], [3.176, 7.96, 12.601], [7.002, 0.958, 12.202], [5.298, 10.439, 6.113], [6.14, 5.04, 10.543], [7.327, 2.414, 11.555], [10.113, 4.796, 7.241], [2.876, 5.554, 6.947], [8.895, 7.682, 8.985], [5.006, 1.901, 14.054], [8.819, 2.878, 11.907], [5.735, 1.858, 19.09], [10.096, 8.176, 15.132], [3.423, 10.089, 10.852], [8.03, 8.326, 7.78], [3.024, 5.798, 11.15], [1.516, 6.285, 6.362], [7.311, 10.023, 16.857], [0.327, 9.883, 10.143], [4.183, 9.732, 8.279], [7.478, 6.003, 12.644], [0.881, 2.665, 6.146], [4.234, 6.1, 6.224], [9.523, 8.94, 9.869], [2.471, 5.658, 13.821], [1.495, 9.996, 8.963], [3.402, 6.603, 9.793], [3.01, 3.944, 6.754], [10.464, 6.344, 6.902], [6.355, 4.455, 5.539], [4.367, 0.51, 7.317], [9.959, 5.251, 12.284], [0.013, 0.991, 10.266], [6.303, 6.184, 9.435], [2.219, 2.569, 7.065], [7.271, 3.165, 5.953], [0.337, 2.317, 9.36], [4.97, 7.084, 9.701], [9.401, 7.14, 5.896], [5.075, 1.674, 8.219], [7.819, 3.083, 17.319], [9.151, 9.969, 24.263], [1.844, 9.75, 18.977], [0.409, 1.879, 20.934], [5.65, 8.506, 22.869], [8.973, 5.85, 20.58], [2.151, 0.729, 22.683], [2.152, 3.254, 22.871], [7.401, 0.763, 24.638], [0.409, 8.378, 19.473], [3.424, 6.184, 16.396], [1.9, 4.238, 19.44], [7.4, 7.387, 23.159], [3.899, 6.013, 24.63], [3.984, 4.628, 20.785], [3.893, 3.121, 19.358], [2.151, 9.971, 24.264], [3.902, 8.821, 24.69], [9.149, 0.723, 22.68], [5.671, 0.387, 20.517], [7.432, 1.837, 21.046], [2.072, 7.191, 19.1], [0.324, 9.714, 20.989], [7.356, 7.096, 20.861], [7.4, 3.088, 19.353], [3.901, 0.763, 24.634], [2.151, 8.504, 22.872], [3.819, 9.846, 20.705], [5.652, 5.98, 22.678], [2.318, 5.874, 20.591], [3.901, 2.138, 23.163], [9.151, 3.249, 22.874], [5.651, 4.722, 24.259], [7.398, 3.573, 24.689], [3.899, 7.39, 23.161], [0.454, 2.829, 19.095], [7.4, 8.821, 24.686], [5.324, 6.203, 16.9], [3.919, 1.865, 21.025], [0.402, 3.57, 24.689], [7.318, 4.595, 20.698], [5.652, 9.972, 24.263], [9.152, 8.5, 22.871], [0.398, 6.011, 24.639], [9.112, 0.395, 20.579], [3.906, 7.142, 21.04], [9.154, 5.973, 22.678], [2.129, 0.439, 20.643], [2.145, 5.978, 22.68], [3.901, 3.572, 24.689], [9.494, 4.311, 19.288], [3.734, 8.547, 19.049], [0.4, 7.384, 23.164], [4.969, 0.391, 16.304], [5.606, 5.793, 20.458], [0.448, 1.971, 17.287], [0.401, 8.82, 24.691], [7.4, 6.014, 24.63], [9.469, 9.697, 18.702], [2.15, 4.722, 24.262], [7.4, 2.136, 23.164], [0.396, 6.833, 21.037], [7.271, 6.187, 17.767], [0.401, 2.135, 23.163], [5.651, 3.255, 22.869], [5.528, 9.578, 18.952], [5.548, 4.356, 18.757], [9.031, 1.73, 19.066], [5.653, 0.729, 22.682], [9.151, 4.721, 24.263], [0.399, 0.761, 24.635], [1.193, 7.766, 15.243], [6.374, 3.49, 12.371], [7.446, 8.364, 18.522], [3.787, 2.699, 17.348], [1.956, 6.186, 15.483], [2.819, 2.144, 13.244], [5.096, 6.976, 18.845], [2.237, 1.924, 15.175], [5.759, 2.717, 16.288], [0.9, 3.006, 12.665], [5.922, 4.775, 15.721], [9.24, 7.555, 16.37], [5.832, 8.07, 16.342], [9.114, 5.318, 16.823], [8.819, 5.085, 14.678], [0.776, 5.213, 16.292], [7.552, 1.6, 15.018], [2.643, 10.47, 13.279], [2.66, 0.624, 16.909], [6.446, 0.887, 13.834], [9.41, 7.037, 19.011], [3.412, 9.094, 17.208], [7.46, 9.817, 20.549], [9.11, 0.863, 16.644], [2.293, 1.715, 19.09]]}, "structure_after_r2SCAN": {"cell_angstrom": [10.5, 10.5, 30.0], "elements": "O Si O O O O O O O O O O O Si Si Si O O Si Si O O O O Si Si O Si Si O Si O Si O O O O Si O Si Si O O O Si O O O O O Si O O O O O O O Si O Si O Si O O Si Si Si Si O O O O Hf O O O Hf O O O Hf O O Hf O O Hf Hf O O Hf O O O O Hf O O O O Hf Hf O Hf O Hf Hf O Hf O O O Hf O O Hf O O Hf O O O Hf Hf O Hf O O O O Hf Hf O O Hf O O O O O Hf O O O Th O Ge Th O O Th O O O O Th O O O O Th Ge O O O Th O", "tags": "100110001110111100110010000011100110110001111101011010011110000111001100121121222111221122211111122121222221211212221121221121112212211221112221111111111111111111111111", "positions_angstrom": [[10.233, 9.214, 15.644], [8.002, 7.991, 6.195], [7.133, 3.147, 7.566], [7.817, 6.753, 9.738], [2.736, 7.939, 9.794], [8.863, 3.274, 5.658], [6.727, 7.056, 5.808], [1.797, 2.548, 8.645], [9.348, 7.048, 14.102], [7.083, 2.073, 9.969], [6.205, 9.111, 14.062], [3.029, 1.208, 6.731], [0.999, 9.202, 11.512], [5.758, 8.876, 15.648], [10.233, 3.438, 11.952], [3.418, 6.103, 12.621], [7.755, 9.486, 5.534], [6.931, 1.698, 5.309], [6.265, 4.865, 12.112], [2.512, 9.176, 12.163], [6.109, 5.636, 7.941], [7.339, 0.576, 7.67], [0.124, 3.55, 10.361], [2.779, 5.827, 8.547], [5.842, 5.8, 6.354], [6.678, 1.872, 8.437], [9.803, 2.257, 8.114], [6.895, 0.259, 6.111], [3.044, 9.466, 9.44], [4.973, 5.611, 12.751], [8.862, 5.577, 13.566], [10.271, 7.116, 8.326], [10.006, 3.238, 6.796], [3.142, 7.719, 12.589], [7.092, 0.653, 12.092], [5.298, 10.439, 6.113], [6.256, 4.859, 10.48], [7.329, 2.178, 11.57], [10.113, 4.796, 7.241], [2.876, 5.554, 6.947], [8.895, 7.682, 8.985], [5.041, 1.31, 13.847], [8.802, 2.661, 11.946], [5.408, 0.794, 19.166], [10.233, 7.599, 15.385], [3.392, 10.024, 10.967], [8.03, 8.326, 7.78], [3.029, 5.625, 11.102], [1.516, 6.285, 6.362], [7.063, 9.021, 16.68], [0.348, 9.823, 10.145], [4.183, 9.732, 8.279], [7.535, 5.695, 12.63], [0.881, 2.665, 6.146], [4.234, 6.1, 6.224], [9.514, 8.935, 9.86], [2.628, 5.255, 13.755], [1.541, 9.914, 8.992], [3.443, 6.521, 9.817], [3.01, 3.944, 6.754], [10.464, 6.344, 6.902], [6.355, 4.455, 5.539], [4.367, 0.51, 7.317], [10.023, 4.901, 12.628], [0.051, 0.933, 10.237], [6.351, 6.089, 9.459], [2.219, 2.569, 7.065], [7.271, 3.165, 5.953], [0.336, 2.292, 9.371], [5.02, 6.957, 9.798], [9.401, 7.14, 5.896], [5.075, 1.674, 8.219], [7.442, 2.139, 17.338], [8.82, 8.83, 24.258], [1.44, 8.674, 18.899], [0.071, 0.777, 20.951], [5.319, 7.366, 22.865], [8.643, 4.786, 20.602], [1.82, -0.411, 22.678], [1.82, 2.115, 22.867], [7.07, -0.377, 24.634], [0.04, 7.322, 19.385], [3.102, 5.63, 16.613], [1.565, 3.204, 19.47], [7.069, 6.248, 23.155], [3.568, 4.874, 24.626], [3.663, 3.565, 20.768], [3.59, 2.022, 19.425], [1.82, 8.832, 24.26], [3.571, 7.682, 24.686], [8.818, -0.416, 22.675], [5.293, -0.708, 20.514], [7.146, 0.768, 21.053], [1.757, 6.157, 19.076], [-0.012, 8.608, 20.964], [7.001, 6.035, 20.841], [7.044, 2.06, 19.38], [3.57, -0.376, 24.63], [1.82, 7.364, 22.868], [3.448, 8.726, 20.565], [5.32, 4.84, 22.673], [2.005, 4.846, 20.576], [3.57, 0.999, 23.159], [8.82, 2.11, 22.87], [5.32, 3.583, 24.255], [7.067, 2.434, 24.685], [3.568, 6.25, 23.157], [0.155, 1.809, 19.141], [7.069, 7.682, 24.682], [5.099, 5.512, 16.578], [3.563, 0.727, 21.037], [0.071, 2.431, 24.685], [7.007, 3.55, 20.729], [5.321, 8.833, 24.258], [8.821, 7.361, 22.867], [0.067, 4.872, 24.635], [8.775, -0.658, 20.576], [3.626, 6.04, 21.009], [8.823, 4.833, 22.674], [1.76, -0.685, 20.59], [1.814, 4.838, 22.676], [3.57, 2.433, 24.684], [9.211, 3.308, 19.303], [3.359, 7.563, 18.801], [0.069, 6.244, 23.16], [4.751, -0.393, 16.0], [5.267, 4.762, 20.389], [0.136, 1.277, 17.198], [0.07, 7.681, 24.686], [7.069, 4.875, 24.626], [9.047, 8.684, 18.79], [1.819, 3.582, 24.258], [7.068, 0.996, 23.16], [0.067, 5.769, 21.01], [7.059, 5.47, 17.249], [0.07, 0.996, 23.159], [5.32, 2.116, 22.864], [5.209, 8.566, 18.876], [5.319, 3.28, 18.848], [8.746, 0.719, 19.049], [5.322, -0.41, 22.678], [8.82, 3.581, 24.258], [0.068, -0.379, 24.63], [1.297, 7.221, 15.102], [6.317, 3.24, 12.324], [7.094, 7.426, 18.553], [3.535, 1.674, 17.46], [1.896, 5.59, 15.377], [2.895, 1.838, 13.183], [4.875, 5.982, 18.664], [2.589, 1.642, 15.172], [5.377, 1.908, 16.226], [0.906, 2.614, 12.675], [5.131, 3.91, 15.485], [9.733, 6.83, 16.746], [5.364, 7.318, 15.815], [9.124, 4.58, 16.877], [8.464, 4.636, 14.812], [0.63, 4.517, 15.856], [7.446, 0.89, 14.993], [2.522, 10.138, 13.44], [2.282, -0.112, 16.606], [6.458, 0.293, 13.667], [8.978, 5.968, 19.022], [3.122, 8.476, 17.117], [7.09, 8.763, 20.573], [8.755, 0.095, 16.728], [1.932, 0.645, 19.052]]}, "run_times": ["melt and quench of 2 cells with the learned potential PET-MAD, 64 runs (168 atoms): 3,576 to 6,918 s each on 4 vCPUs (AMD EPYC, Intel Xeon).", "r²SCAN relaxation, 127 runs (168 atoms): 183 to 1,219 s each on 16 vCPUs (AMD EPYC, Intel Xeon).", "HSE06 single point, 4 runs (168 atoms): 518 to 1,259 s each on 16 vCPUs (AMD EPYC, Intel Xeon)."]}